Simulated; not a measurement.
{"material": "Cmcm YGe(010) on Pm-3m TbZn(111)", "family": "joints between two conductors", "design": {"substrate": "TbZn", "film": "YGe", "fit": 1}, "method": "One abrupt interface between two stoichiometric slabs in vacuum, at 0 K, with the film strained to the substrate. Indices are on the axes of each space group's standard setting. Each crystal was relaxed beforehand in r²SCAN+rVV10 in VASP. The learned potential PET-MAD ranked its faces and endings, and with D3 chose the arrangement, and but for magnetic metals and some other magnets set the film's thinning and inner displacements and each slab's far face, which DFT holds as they are. r²SCAN+rVV10 in our DFT code (PAW, 480 eV, dipole correction) relaxed up to 6 Å on each side of the interface, and the same atoms of each slab alone, for up to three pairs of endings. The values are those of the pair with the highest work of separation less the cost of its two cuts, which is the potential's less what the bare slabs gain in DFT.", "check_against_measurements": {"summary": "The works were compared with published values for 30 pairs. The 6 pairs of solid elements, whose values rest on estimated surface energies, were 0.27 J/m² off (root mean square), but the 24 of a metal on a carbide, nitride or boride, mostly measured as liquid drops and then raised by 28% (the median by which the solid metals' calculated surface energies exceed their liquids' measured surface tensions), were 1.3 J/m² too high on average, and their differences hardly beat predicting none (1.15 against 1.26 J/m²). The work functions of 41 faces, nearly all of elements, were 0.31 eV off, and 0.11 eV too low on average. Works between other compounds, and the distance, are unchecked. About a fifth of the library was added after this comparison: most of its magnets, ordered alloys and semimetals, every crystal of over 24 atoms, and those with Pr, Nd or a noble gas.", "properties": {"work of separation": {"bar": "missed, with an error in a change of 1.18 J/m², against a bar of 0.45 and 1.44 for predicting no change", "least_change_taken_as_resolved": "1.45 J/m²"}, "contact potential": {"bar": "missed, with an error in a change of 0.41 eV, against a bar of 0.30 and 0.82 for predicting no change", "least_change_taken_as_resolved": "0.45 eV"}}}, "known_limit": "Where our DFT code holds a lanthanide's 4f shell in the core, it uses pslibrary's PAW files with an added f projector. That projector was set by agreement with VASP, so a repeat in VASP isn't wholly independent.", "warnings": ["The 4f electrons of Tb are held in the core, as for a trivalent atom, by pslibrary's PAW files with an added f projector that was set by agreement with VASP.", "Nothing tests how far the two crystals would react in time, or whether this interface could be grown. Other faces, endings or oxygen contents can give very different values."], "substrate": {"formula": "TbZn", "space_group": "Pm-3m", "lattice_lengths_A": [3.546, 3.546, 3.546], "face": "(111)", "cells_in_the_ending": 1, "outer_planes_before_relaxing": "Zn, Tb at 1.0 Å, Zn at 2.0 Å", "on_the_relaxed_bare_face": "each element's outermost atom lies at a depth of 0.0 Å for Zn and 0.7 Å for Tb", "bare_work_function_eV": 3.72}, "film": {"formula": "YGe", "space_group": "Cmcm", "lattice_lengths_A": [4.276, 10.685, 3.942], "face": "(010)", "cells_in_the_ending": 1, "outer_planes_before_relaxing": "Ge, Y at 0.6 Å, Y at 3.0 Å", "on_the_relaxed_bare_face": "each element's outermost atom lies at a depth of 0.0 Å for Ge and 0.3 Å for Y", "note": "The lattice lengths are the unstrained crystal's, and the bare levels the strained film's.", "bare_work_function_eV": 4.38}, "fit": "4 cells of YGe(010) on 3 of TbZn(111), with [102] along [1-21], in 65.3 Å² and 84 atoms; the film is strained by +1.6% and −4.6% in the plane and +0.6% along its normal", "values": {"work_of_separation_J_per_m2": 2.36, "shortest_distance_across_A": 2.51, "contact_potential_eV": 0.66}, "standard_errors": {}, "definitions": {"work_of_separation_J_per_m2": "The energy to part the interface into two relaxed slabs, with the film still strained.", "shortest_distance_across_A": "The shortest distance between an atom of the substrate and one of the film.", "contact_potential_eV": "The film's work function less the substrate's, on the bare faces that join."}, "search": ["the learned potential PET-MAD, with D3's dispersion, relaxed 32 placings of 4 pairs of endings, and has a work of separation of 2.31 J/m² for this one", "TbZn ends, before relaxing and in one cell of its face, in Zn, Tb at 1.0 Å, Zn at 2.0 Å", "YGe ends, before relaxing and in one cell of its face, in Ge, Y at 0.6 Å, Y at 3.0 Å", "the potential has no spin, and was given Y in place of Tb"], "other_endings": ["in the same DFT with YGe ending in Y, Ge at 0.6 Å, Ge at 2.4 Å, Y at 3.0 Å, which ranks 0.42 J/m² behind: contact potential −1.08 eV and work of separation 1.96 J/m², with a bare work function of 2.64 eV for YGe and Ge–Zn nearest across (its joined cell's furthest atom, of Zn, moved 0.44 Å)", "in the same DFT with TbZn ending in Tb, Zn at 1.0 Å, Tb at 2.0 Å and YGe ending in Y, Ge at 0.6 Å, Ge at 2.4 Å, Y at 3.0 Å, which ranks 0.47 J/m² behind: contact potential +0.05 eV and work of separation 1.92 J/m², with a bare work function of 2.58 eV for TbZn, a bare work function of 2.64 eV for YGe and Ge–Tb nearest across (its joined cell's furthest atom, of Zn, moved 0.50 Å)"], "bonding": "shortest distance across 2.51 Å (Ge–Zn, the film's atom first); contacts within 1.17 times their covalent radii and 0.7 Å of both atoms' shortest: Ge–Zn 6.1 per nm² at 2.51–2.66 Å, Ge–Tb 6.1 per nm² at 2.85–3.09 Å, Y–Zn 9.2 per nm² at 2.98–3.34 Å, Y–Tb 1.5 per nm² at 3.51 Å", "structure": {"cell_A": [[0.0, 8.686, 0.0], [-7.523, -4.343, 0.0], [0.0, 0.0, 40.32]], "symbols": "Tb Zn Tb Zn Tb Zn Tb Zn Tb Zn Tb Zn Tb Zn Tb Zn Tb Zn Tb Zn Tb Zn Tb Zn Tb Zn Tb Zn Tb Zn Tb Zn Tb Zn Tb Zn Ge Y Y Ge Ge Y Y Ge Ge Y Y Ge Ge Y Y Ge Ge Y Y Ge Ge Y Y Ge Ge Y Y Ge Ge Y Y Ge Ge Y Y Ge Ge Y Y Ge Ge Y Y Ge Ge Y Y Ge", "substrate_atoms": 36, "positions_from_the_learned_potential_A": [[-5.02, -0.0, 6.66], [-5.02, 2.89, 7.55], [-2.51, 1.45, 8.6], [-5.01, 0.0, 9.62], [-5.02, 2.89, 10.67], [-2.51, 1.45, 11.69], [-5.03, -0.01, 12.67], [-5.13, 2.86, 13.79], [-2.54, 1.61, 14.7], [-5.05, -0.04, 15.56], [-5.38, 2.62, 16.97], [-2.58, 2.09, 17.61], [-0.0, 8.68, 6.66], [-0.0, 2.89, 7.55], [-5.01, 5.79, 8.6], [-7.52, 4.34, 9.62], [-0.0, 2.89, 10.67], [-5.02, -2.9, 11.69], [-7.52, -4.32, 12.68], [-7.41, -1.51, 13.85], [-4.82, 5.68, 14.84], [-7.49, -4.31, 15.58], [-7.25, -1.6, 17.03], [-4.08, 5.26, 17.77], [-2.51, 4.34, 6.66], [-2.51, 7.24, 7.55], [-7.52, 1.45, 8.6], [-2.51, 4.34, 9.62], [-2.51, 7.24, 10.67], [-7.52, 1.45, 11.69], [-2.51, 4.34, 12.67], [-2.53, -1.33, 13.78], [-0.16, 5.74, 14.7], [-2.38, 4.27, 16.13], [-2.48, -0.98, 16.95], [-0.6, 5.56, 17.61], [-3.81, 0.76, 33.66], [-2.87, 6.74, 33.4], [-3.8, 0.76, 30.81], [-2.86, 6.74, 30.2], [-1.93, -0.32, 28.42], [-4.75, -0.86, 27.83], [-1.92, -0.32, 25.44], [-0.98, 5.65, 24.85], [-3.81, 0.76, 23.04], [-2.86, 6.73, 22.48], [-0.02, 7.32, 20.0], [-2.84, 6.71, 19.6], [-5.69, -2.49, 33.66], [-4.75, 3.48, 33.4], [-5.69, -2.49, 30.81], [-4.74, 3.48, 30.2], [-3.81, 5.11, 28.42], [-6.63, 4.57, 27.83], [-3.81, 5.11, 25.44], [-2.86, 2.4, 24.85], [-5.7, -2.48, 23.06], [-4.74, 3.48, 22.48], [-1.91, 4.02, 19.98], [-4.71, 3.47, 19.61], [-1.93, 4.02, 33.66], [-0.99, 1.31, 33.4], [-1.92, 4.02, 30.81], [-0.98, 1.31, 30.2], [-0.05, 2.94, 28.42], [-2.87, 2.4, 27.83], [-0.04, 2.94, 25.44], [-6.63, 4.57, 24.85], [-1.91, 4.02, 23.05], [-0.99, 1.31, 22.43], [-5.68, -2.49, 20.06], [-0.99, 1.31, 19.44], [-0.05, 7.28, 33.66], [-6.63, 0.22, 33.4], [-0.04, 7.28, 30.81], [-6.62, 0.23, 30.2], [-5.69, 1.86, 28.42], [-0.99, 5.65, 27.83], [-5.69, 1.85, 25.44], [-4.75, -0.86, 24.85], [-0.04, 7.28, 23.04], [-6.63, 0.23, 22.43], [-3.83, 0.73, 20.0], [-6.63, 0.23, 19.42]], "relaxed_positions_A": [[-5.02, -0.0, 6.66], [-5.02, 2.89, 7.55], [-2.51, 1.45, 8.6], [-5.01, 0.0, 9.62], [-5.02, 2.89, 10.67], [-2.51, 1.45, 11.69], [-5.02, -0.03, 12.63], [-5.16, 2.8, 13.76], [-2.53, 1.61, 14.69], [-5.07, 0.01, 15.53], [-5.42, 2.64, 16.95], [-2.57, 2.07, 17.58], [-0.0, 8.68, 6.66], [-0.0, 2.89, 7.55], [-5.01, 5.79, 8.6], [-7.52, 4.34, 9.62], [-0.0, 2.89, 10.67], [-5.02, -2.9, 11.69], [-7.5, -4.33, 12.64], [-7.38, -1.52, 13.8], [-4.82, 5.68, 14.78], [-7.56, -4.3, 15.54], [-7.21, -1.62, 16.99], [-4.1, 5.27, 17.73], [-2.51, 4.34, 6.66], [-2.51, 7.24, 7.55], [-7.52, 1.45, 8.6], [-2.51, 4.34, 9.62], [-2.51, 7.24, 10.67], [-7.52, 1.45, 11.69], [-2.49, 4.34, 12.66], [-2.5, -1.27, 13.76], [-0.16, 5.74, 14.69], [-2.36, 4.26, 16.15], [-2.5, -0.97, 16.95], [-0.58, 5.54, 17.59], [-3.84, 0.78, 33.65], [-2.9, 6.75, 33.39], [-3.84, 0.78, 30.8], [-2.89, 6.75, 30.19], [-1.96, -0.3, 28.41], [-4.78, -0.85, 27.82], [-1.96, -0.31, 25.43], [-1.02, 5.67, 24.84], [-3.83, 0.78, 23.04], [-2.89, 6.74, 22.47], [-0.06, 7.33, 19.99], [-2.88, 6.73, 19.59], [-5.72, -2.48, 33.65], [-4.78, 3.49, 33.39], [-5.72, -2.48, 30.8], [-4.78, 3.49, 30.19], [-3.84, 5.12, 28.41], [-6.66, 4.58, 27.82], [-3.84, 5.12, 25.43], [-2.9, 2.41, 24.84], [-5.72, -2.47, 23.05], [-4.77, 3.5, 22.47], [-1.96, 4.04, 19.97], [-4.75, 3.48, 19.59], [-1.96, 4.03, 33.65], [-1.02, 1.32, 33.39], [-1.96, 4.03, 30.8], [-1.01, 1.32, 30.19], [-0.08, 2.95, 28.41], [-2.9, 2.41, 27.82], [-0.08, 2.95, 25.43], [-6.66, 4.58, 24.84], [-1.94, 4.03, 23.05], [-1.02, 1.32, 22.41], [-5.72, -2.48, 20.06], [-1.0, 1.33, 19.41], [-0.08, 7.29, 33.65], [-6.66, 0.23, 33.39], [-0.07, 7.29, 30.8], [-6.66, 0.24, 30.19], [-5.72, 1.87, 28.41], [-1.02, 5.67, 27.82], [-5.72, 1.87, 25.43], [-4.78, -0.85, 24.84], [-0.07, 7.29, 23.04], [-6.66, 0.24, 22.4], [-3.85, 0.75, 19.99], [-6.66, 0.22, 19.4]], "largest_force_eV_per_A": 0.018}, "run_times": ["structure search with the learned potential PET-MAD and D3 (84 atoms): 118 s on 16 vCPUs (Intel Xeon).", "r²SCAN+rVV10 relaxation of a slab in our DFT code, 4 runs (36 to 84 atoms): 60 to 172 s each on 16 vCPUs (AMD EPYC, Intel Xeon).", "r²SCAN+rVV10 single point of a slab in our DFT code, 4 runs (36 to 84 atoms): 59 to 156 s each on 16 vCPUs (Intel Xeon).", "r²SCAN+rVV10 relaxation of a slab in our DFT code, 3 runs (48 to 84 atoms): 131 to 1,479 s each on 16 vCPUs (Intel Xeon).", "r²SCAN+rVV10 single point of a slab in our DFT code, 3 runs (48 to 84 atoms): 124 to 1,718 s each on 16 vCPUs (Intel Xeon)."]}